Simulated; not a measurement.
{"step": "AlH2(N(CH3)2)* → AlH(N(CH3)2)* + H*", "face": "Ni₂Al₃(10-11)", "about": "Part of a network of reactions for the thermal atomic layer deposition of Ni2Al3 on itself. The slab was cut from the crystal at rev-vdW-DF2's lattice (a = 4.023, c = 4.895 Å), and is 8.5 Å thick, with its lowest 56% of atoms held and Al outermost. In rev-vdW-DF2 it had the lowest surface energy of 27 endings of 9 low-index faces that aren't polar, each in its smallest cell, at chemical potentials midway between those of the film's equilibria with its two neighbouring solids. In rev-vdW-DF2's tests of this slab with Cl, CO and an adatom, a finer k-mesh than the energies' moved an energy of adsorption by up to 0.01 eV (0.9%), a wider cell (where the site was the same) by 0.01 eV (0.9%), and more held layers by 0.04 eV (2.9%), where the percentages are of those energies' mean size.", "method": "Plane-wave PAW DFT in our DFT code. rev-vdW-DF2 made the structures and vibrations, from starts that learned potentials proposed, and r²SCAN+rVV10, optB88-vdW and RPBE are single points on those structures. optB88-vdW is close kin to rev-vdW-DF2, so their agreement shows little, and RPBE has no dispersion, so it binds large fragments too weakly. A star marks what is adsorbed. Each fragment is alone in its cell on a clean face, where a film that grows is crowded and rough. Energies are electronic, with no zero-point energy unless they say so. The slab is Al60Ni30, with its lowest 50 atoms held, in a cell of 1.21 nm² by 25 Å, with a dipole correction. Its k-mesh is 2×2 shifted for structures and 3×3 for energies, which are extrapolated from a Gaussian smearing of 0.2 eV. Each energy had a search for lower electronic states. rev-vdW-DF2's also tested for a magnet, and the other methods have spin only where it found one. Wavenumbers are with the slab held still, so by the reduced mass the stretch of a bond to one of its atoms is too low, by up to about half where that atom is much the lighter. Reactants and products are each at their lowest found, and apart, from runs that aren't among those timed here. Free molecules and solids were relaxed in rev-vdW-DF2 too, in cells and meshes of their own, and each method has one cutoff for them and the slab. Atoms count as bonded within 1.22 times the sum of their covalent radii plus 0.1 Å, and hollows of different stacking aren't told apart.", "search": "The learned potential PET-MAD began 18 scans and 40 guesses with the bonds half made, and refined the lowest, which it also tried at 24 other places. Another learned potential climbed from 32 copies of the lowest tops. DFT tried 4 of the lowest paths, and a lower one may exist. Moves between sites and conformers are taken to be faster than the step. One calculator jumped between all these structures, which is the likely cause of any warning on its trajectory's energy.", "known_errors": ["Against 15 barriers of small molecules on Ru, Rh, Ir and NiAl, derived from measurements (three are those of functionals that match molecular beams, one of them RPBE), the mean absolute error was 0.41 eV (46% of the mean size) in rev-vdW-DF2, 0.50 (55%) in r²SCAN+rVV10, 0.35 (39%) in optB88-vdW and 0.16 (18%) in RPBE. On average rev-vdW-DF2 put the 7 from the gas 0.56 eV (77%) too low, the 5 splittings on the surface 0.29 eV (31%) too low and the 3 recombinations 0.28 eV (22%) too high. In rev-vdW-DF2, 29 differences between them of over 0.2 eV (0.87 on average) were 58% off, and 86% had the right sign. So rev-vdW-DF2 missed our pass mark (0.2 eV and 25%, with differences under 50% off and 85% right in sign). RPBE met it. Trends between faces are barely tested. No measured case had a halogen, a precursor or a large ligand, or was on Mo or a silicide.", "In all 26 whole reactions that were checked against tabulated enthalpies (of metal halides, carbonyls and RuO₄), all four methods put the way from the gaseous precursor to the film too far uphill, by a mean 1.6 to 1.9 eV a molecule (47% to 57% of the mean size). Their spread doesn't show this error, and how it's shared among the steps is unknown.", "A random 162 steps were searched again on PET-MAD alone, about three times as hard and from another seed. In rev-vdW-DF2 its top was over 0.1 eV lower (about 14% of a typical barrier) in 24, and that much higher in 11. Only 10 of the lower ones were converged saddles that lead to the products, and those were at most 0.5 eV lower.", "As a test of the program alone, VASP made r²SCAN+rVV10 single points on the same structures for 1099 steps of smaller fragments without spin. Its barriers differed from our DFT code's by a mean 0.004 eV (0.6% of their mean size), and by at most 0.03."], "outcome": "The top is a saddle that was converged on DFT's forces, with a negative curvature along its mode. DFT relaxations from its two sides gave the structures before and after it. Those could stop at 0.05 eV/Å, so either may be a shelf and no true minimum.", "top_above_the_reactants_eV": {"rev-vdW-DF2": 0.52, "r²SCAN+rVV10": 0.55, "optB88-vdW": 0.55, "RPBE": 0.53, "range": "0.03 eV, 6% of their mean size (0.03 eV without RPBE)"}, "top_above_the_free_molecule_eV": {"rev-vdW-DF2": -2.13, "r²SCAN+rVV10": -2.31, "optB88-vdW": -2.15, "RPBE": -1.28, "range": "1.03 eV, 52% of their mean size (0.18 eV without RPBE)", "signs": "agree"}, "reaction_energy_eV": {"rev-vdW-DF2": 0.1, "r²SCAN+rVV10": 0.04, "optB88-vdW": 0.13, "RPBE": 0.08, "range": "0.09 eV, of values near zero (0.09 eV without RPBE)", "signs": "agree"}, "rates": {"about": "By transition-state theory, at kT/h over the highest in free energy of the top and the two sides, with no tunnelling, diffusion or count of equivalent paths. Where two fragments meet, a constant is per site, and is to be multiplied by both coverages. The adsorbate's atoms vibrate harmonically on a rigid slab, with imaginary modes and those under 50 cm⁻¹ raised to that, which understates the entropy of what is loosely bound.", "°C": [200, 300, 400], "forward": {"rev-vdW-DF2_zero_point_change_to_the_top_eV": -0.06, "rev-vdW-DF2_prefactor_over_the_top_at_300_°C_per_s": "1.1e+13", "log10_rate_constant_per_s": {"rev-vdW-DF2": [8.0, 8.9, 9.6], "r²SCAN+rVV10": [7.7, 8.7, 9.4], "optB88-vdW": [7.7, 8.7, 9.4], "RPBE": [7.9, 8.9, 9.5], "range": [0.3, 0.2, 0.2], "range_without_RPBE": [0.3, 0.2, 0.2]}}, "backward": {"rev-vdW-DF2_zero_point_change_to_the_top_eV": -0.03, "rev-vdW-DF2_prefactor_over_the_top_at_300_°C_per_s": "5.7e+12", "log10_rate_constant_per_s": {"rev-vdW-DF2": [8.5, 9.3, 9.8], "r²SCAN+rVV10": [7.5, 8.5, 9.1], "optB88-vdW": [8.6, 9.3, 9.8], "RPBE": [8.2, 9.0, 9.6], "range": [1.1, 0.8, 0.7], "range_without_RPBE": [1.1, 0.8, 0.7]}}, "from_the_gas": {"about": "Of an ideal gas that is trapped at every collision, and then either leaves or takes this step, on 15 sites a nm².", "collisions_per_site_and_s_at_10_Pa": [9400.0, 8600.0, 7900.0], "log10_chance_per_collision": {"rev-vdW-DF2": [0.0, 0.0, 0.0], "r²SCAN+rVV10": [0.0, 0.0, 0.0], "optB88-vdW": [0.0, 0.0, 0.0], "RPBE": [0.0, 0.0, 0.0], "range": [0.0, 0.0, 0.0], "range_without_RPBE": [0.0, 0.0, 0.0]}}}, "in_rev-vdW-DF2": {"apart": {"AlH2(N(CH3)2)*": "Al to 3 Al; N to 1 Al; H to 1 Al", "AlH(N(CH3)2)*": "Al to 4 Al; N to 1 Al", "H*": "H to 1 Al"}, "along_the_path": {"before": {"eV_against_the_top_on_the_structures_mesh": -0.25, "parting_Al1–H11_Å": 1.8, "bonded": "Al to 4 Al; N to 1 Al; H to 1 Al"}, "top": {"eV_against_the_top_on_the_structures_mesh": 0.0, "parting_Al1–H11_Å": 3.15, "bonded": "Al to 4 Al; N to 1 Al; H to 1 Al"}, "after": {"eV_against_the_top_on_the_structures_mesh": -0.14, "parting_Al1–H11_Å": 3.51, "bonded": "Al to 4 Al; N to 1 Al; H to 2 Al"}}, "at_the_top": {"bonds_to_the_slab_Å": {"Al1–Al(s)": [2.57, 2.76, 2.86, 2.98], "N6–Al(s)": [2.03], "H11–Al(s)": [1.67]}, "own_bonds_Å": {"Al1–N6": 1.97, "C2–N6": 1.48, "N6–C7": 1.48, "Al1–H12": 1.6}, "bader_charge_e": "not given, as its basins were doubtful", "work_function_eV": {"clean": 3.87, "with_it": 3.92}, "largest_move_of_a_slab_atom_Å": 0.43, "wavenumbers_cm-1": "233i 92 107 115 187 198 236 245 264 284 319 376 420 504 551 570 888 1015 1071 1093 1130 1201 1377 1406 1413 1431 1435 1449 1516 1819 2883 2887 2942 2947 2978 3002", "structure_Å": "Al1 0.00 0.00 2.07; C2 2.80 0.12 2.92; H3 3.80 -0.33 2.90; H4 2.50 0.26 3.98; H5 2.85 1.12 2.45; N6 1.82 -0.74 2.22; C7 1.79 -2.04 2.91; H8 1.48 -1.91 3.97; H9 1.08 -2.72 2.42; H10 2.79 -2.51 2.91; H11 1.25 2.86 1.66; H12 -0.50 0.53 3.49; Al(s) -1.28 1.14 -0.09; Al(s) 2.00 -0.82 0.20; Al(s) 1.27 1.99 0.24; Al(s) -0.79 -1.58 0.21"}}, "notes": ["No barrier was sought between the gas and its adsorbed state."], "run_times": ["a search for a fragment's poses with the learned potential PET-MAD (102 atoms): 526 s on 16 vCPUs (AMD EPYC).", "a search for a step's saddles with the learned potential PET-MAD (102 atoms): 1,070 s on 16 vCPUs (Intel Xeon).", "rev-vdW-DF2 search for a saddle and its ends in our DFT code, with the learned potential PET-MAD choosing the steps, 2 runs (102 atoms): 307 to 1,435 s each on 16 vCPUs (AMD EPYC, Intel Xeon).", "rev-vdW-DF2 relaxation of a slab in our DFT code (90 atoms): 31 s on 16 vCPUs (AMD EPYC).", "rev-vdW-DF2 single point on a slab in our DFT code, with a search for lower electronic states, 3 runs (90 to 102 atoms): 43 to 650 s each on 16 vCPUs (AMD EPYC, Intel Xeon).", "r²SCAN+rVV10 single point on a slab in our DFT code, with a search for lower electronic states, 2 runs (90 to 102 atoms): 135 to 145 s each on 16 vCPUs (AMD EPYC).", "optB88-vdW single point on a slab in our DFT code, with a search for lower electronic states, 2 runs (90 to 102 atoms): 32 to 48 s each on 16 vCPUs (AMD EPYC).", "RPBE single point on a slab in our DFT code, with a search for lower electronic states, 2 runs (90 to 102 atoms): 42 to 129 s each on 16 vCPUs (AMD EPYC, Intel Xeon).", "searches for saddles and their ends with a learned potential, and not DFT (102 atoms): 19 s on one shared H100.", "rev-vdW-DF2 force constants of an adsorbate by finite differences in our DFT code, 2 runs (102 atoms): 1,062 to 1,345 s each on 16 vCPUs (Intel Xeon)."]}